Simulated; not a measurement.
{"formula": "La3Al2MoO9", "space_group": "P-3m1", "property": "phonon spectrum", "method": {"name": "harmonic phonons by finite displacements in r²SCAN+U", "program": "Our DFT code for the forces and phonopy 4.13 for the interpolation, with our own scripts for the force constants and sums", "known_error": "In our tests of r²SCAN, 11 of 136 crystals with a measured structure had an imaginary mode, and in 7 crystals whose lowest mode was at 20i to 73i cm⁻¹, VASP's lay within 9 cm⁻¹ of it."}, "notes": ["The force constants are from frozen waves at 6 distinct wavevectors, on a superlattice that is at least 10 Å across.", "Its magnetic state has less symmetry than its space group, as has any distortion that comes with it, which can split modes, and where it makes two kinds of one named point, the softer is listed.", "The LO–TO splitting is from Born charges and ε∞ found by perturbation theory in our DFT code with PBEsol+U, on the crystal as relaxed in PBEsol+U, with a U of 4.38 eV on Mo, so the longitudinal modes and the highest frequency are less sure than the rest.", "The zone's boundary is listed only where a wave doubles the cell.", "The dispersion's lines are in the reciprocal axes of the conventional cell, and run from Γ up to the wave that doubles the primitive cell. A point with * is interpolated, which is least sure for the lowest branches, and can make a real mode imaginary. At ζ = 0 the longitudinal modes have their shift for that direction. The moments make some equivalent directions unlike. Each line is only one of those, and its indices don't say which.", "A negative frequency is an imaginary one.", "The remaining notes are on the crystal's structure and ground state.", "The gap in r²SCAN+U may be too narrow, but a U on Mo or W can also open a gap in a crystal that is really a metal.", "r²SCAN+U can choose the wrong magnetic order, or give one to a crystal that really has none."], "caution": "Some of these results are doubtful; see the notes after them.", "structure": {"cell": {"a": 5.455, "c": 6.795}, "sites": [["La", "1a", 0, 0, 0], ["La", "2d", "1/3", "2/3", 0.3219], ["Al", "2d", "1/3", "2/3", 0.8408], ["Mo", "1b", 0, 0, 0.5], ["O", "3e", 0.5, 0, 0], ["O", "6i", 0.1729, 0.8271, 0.683]], "relaxed_in": "r²SCAN+U (U = 2.7 eV on Mo)", "starting_structure": "a calculated one from the Alexandria database"}, "values": {"has_imaginary_modes": true, "most_imaginary_frequency_cm-1": -197, "most_imaginary_at": "A", "highest_frequency_cm-1": 829, "optical_frequencies_at_gamma_cm-1": [-130, -117, -101, -98, -38, -30, 82, 88, 89, 95, 99, 99, 109, 109, 131, 235, 236, 254, 275, 276, 311, 338, 338, 369, 410, 418, 418, 452, 452, 476, 476, 491, 505, 529, 529, 658, 679, 679, 694, 694, 792, 829], "frequencies_at_zone_boundary_cm-1": {"A": [-197, -194, -193, 69, 69, 74, 74, 80, 102, 102, 106, 108, 117, 127, 132, 148, 149, 216, 242, 245, 248, 271, 272, 286, 335, 335, 416, 417, 420, 420, 446, 446, 481, 481, 510, 541, 541, 556, 652, 652, 711, 711, 728, 805, 829], "M": [-159, 61, 66, 71, 71, 78, 103, 108, 121, 125, 134, 135, 144, 159, 161, 199, 224, 249, 254, 256, 260, 263, 265, 286, 347, 357, 367, 369, 382, 430, 441, 465, 484, 504, 520, 543, 565, 584, 637, 651, 673, 710, 784, 785, 798], "L": [-91, -67, 61, 62, 67, 81, 82, 93, 100, 123, 145, 146, 158, 160, 171, 174, 194, 229, 245, 252, 270, 290, 311, 314, 343, 351, 368, 372, 375, 419, 423, 443, 495, 496, 532, 534, 563, 612, 619, 674, 675, 695, 759, 785, 811]}, "dispersion_cm-1": {"(ζ, 0, 0)": {"ζ = 0": [-130, -117, -99, -95, -38, -30, 0, 0, 0, 82, 88, 89, 95, 99, 106, 109, 131, 206, 236, 242, 254, 275, 311, 327, 338, 338, 369, 410, 418, 426, 452, 476, 476, 491, 505, 511, 529, 544, 658, 679, 694, 694, 749, 792, 829], "ζ = 1/4*": [-148, -77, 47, 56, 59, 75, 80, 93, 94, 99, 100, 110, 114, 126, 134, 153, 165, 212, 226, 264, 268, 281, 284, 307, 332, 341, 359, 409, 413, 430, 434, 462, 484, 494, 516, 536, 547, 560, 643, 663, 687, 705, 762, 793, 816], "ζ = 1/2": [-157, 61, 65, 71, 71, 78, 102, 107, 123, 125, 133, 135, 144, 158, 159, 199, 224, 249, 255, 257, 259, 264, 265, 286, 347, 357, 367, 368, 382, 430, 441, 465, 484, 504, 520, 543, 565, 584, 637, 652, 673, 710, 785, 785, 798]}, "(ζ, ζ, 0)": {"ζ = 0": [-130, -117, -101, -94, -38, -30, 0, 0, 0, 82, 88, 89, 95, 99, 106, 109, 131, 206, 235, 242, 254, 275, 311, 328, 338, 338, 369, 410, 418, 426, 452, 476, 476, 491, 505, 512, 529, 544, 658, 679, 694, 694, 749, 792, 829], "ζ = 1/3*": [-63, -10, 18, 60, 61, 69, 88, 88, 113, 117, 133, 133, 167, 168, 216, 222, 242, 243, 247, 247, 248, 275, 293, 294, 323, 326, 326, 411, 421, 421, 448, 455, 455, 524, 524, 534, 555, 617, 617, 676, 676, 680, 781, 794, 794], "ζ = 1/2": [-157, 61, 65, 71, 71, 78, 102, 107, 123, 125, 133, 135, 144, 158, 159, 199, 224, 249, 255, 257, 259, 264, 265, 286, 347, 357, 367, 368, 382, 430, 441, 465, 484, 504, 520, 543, 565, 584, 637, 652, 673, 710, 785, 785, 798]}, "(0, 0, ζ)": {"ζ = 0": [-130, -117, -101, -98, -38, -30, 0, 0, 0, 88, 89, 95, 99, 99, 109, 109, 118, 211, 235, 236, 254, 275, 276, 338, 338, 353, 369, 418, 418, 444, 452, 452, 476, 476, 505, 529, 529, 544, 679, 679, 694, 694, 716, 805, 829], "ζ = 1/4*": [-179, -167, -166, 46, 46, 63, 64, 81, 81, 90, 92, 105, 106, 107, 124, 131, 131, 212, 241, 243, 249, 272, 273, 315, 336, 337, 396, 419, 419, 434, 449, 449, 478, 479, 508, 535, 535, 551, 663, 663, 705, 705, 722, 805, 829], "ζ = 1/2": [-197, -194, -193, 69, 69, 74, 74, 80, 102, 102, 106, 108, 117, 127, 132, 148, 149, 216, 242, 245, 248, 271, 272, 286, 335, 335, 416, 417, 420, 420, 446, 446, 481, 481, 510, 541, 541, 556, 652, 652, 711, 711, 728, 805, 829]}}, "density_of_states": {"bin_width_cm-1": 50, "percent_of_modes": [1, 14, 11, 6, 6, 9, 6, 5, 8, 4, 7, 4, 2, 6, 2, 4, 2], "percent_imaginary": 4.3}, "mean_frequency_cm-1": null, "zero_point_energy_meV_per_atom": null, "vibrational_entropy_J_per_K_mol_atoms": null, "isochoric_heat_capacity_J_per_K_mol_atoms": null}, "ground_state": {"method": "r²SCAN+U", "program": "our DFT code", "energy_above_hull_meV_per_atom": 73, "magnetic_order": "antiferromagnetic"}, "notes_on_the_results": {"notes": ["There are imaginary modes at 6 of the 6 wavevectors that were calculated. The lowest calculated mode is 197i cm⁻¹ at A. It has 100% of its kinetic energy on O, and moves the atoms mostly perpendicular to c. O moves furthest. So the crystal would distort at 0 K, unless zero-point motion prevents it. Heat can make such a structure stable, which harmonic phonons can't show.", "The optical frequencies at Γ are without the shift of the longitudinal modes, which takes none above the highest.", "The sums over the modes don't count as values, since they need every mode to be real. With every imaginary mode, which is 4.3% of all, taken as a real one of the same size, the sums over the zone give a mean frequency of 337 cm⁻¹, a zero-point energy of 62.6 meV per atom, and at 298 K an entropy of 23.1 and a heat capacity of 19.4 J/(K·mol of atoms).", "The forces are those of its calculated antiferromagnetic order at 0 K.", "The remaining notes are on the crystal's structure and ground state.", "A non-collinear magnetic order, of which none was calculated, is likely to be lower."]}, "run_times": {"this_property": ["Our DFT code, r²SCAN+U single point, 130 runs (spin-polarised): from 17 s (30 atoms, 72 k-points) to 2.1 min (60 atoms, 36 k-points) on 16 vCPUs, summing to 99 min.", "Our DFT code, PBEsol+U single point (30 atoms, 36 k-points, spin-polarised): 12 s on 4 vCPUs (AMD EPYC).", "Our DFT code, PBEsol+U single point (30 atoms, 135 k-points, spin-polarised): 15 s on 16 vCPUs (AMD EPYC).", "Our DFT code, PBEsol+U relaxation (30 atoms, 36 k-points, spin-polarised, 5 steps): 12 s on 16 vCPUs (AMD EPYC).", "Our DFT code, PBEsol+U single point with band energies, 2 runs (30 atoms, 135 k-points, spin-polarised): 29 s (bands at 27 k-points) and 37 s (bands at 90 k-points) on 16 vCPUs.", "Our DFT code, PBEsol+U DFPT permittivity and Born charges with their ground state (30 atoms, 45 k-points, further k-points of its own for the field's response, spin-polarised): 47 s on 16 vCPUs (AMD EPYC).", "phonopy, phonon spectrum and thermal properties from given force constants (15 atoms): 6 s on 4 vCPUs (AMD EPYC).", "phonopy, phonon density of states from given force constants (15 atoms): 4 s on 4 vCPUs (AMD EPYC).", "phonopy, phonon dispersion from given force constants (15 atoms): 2 s on 4 vCPUs (AMD EPYC).", "Together these used 27 vCPU-hours."]}}